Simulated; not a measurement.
{"formula": "Ba3(PO4)2", "space_group": "R-3m", "property": "point defect", "of": {"defect": "Na on Ba's site", "site": ["Ba", "6c", 0, 0, 0.2088]}, "method": {"name": "r²SCAN supercell at one k-point, searched from several starting structures in PBEsol, relaxed in VASP, given its energies by single points in our DFT code, corrected for its size, and set against HSE06's band edges", "program": "VASP 6.6.1 for the supercells' structures, with our DFT code for their energies, our DFT code for the band edges and the permittivity, and pydefect 0.10.1 for the correction", "known_error": "Twenty-four acceptors' levels were 0.26 eV from measured ones on average, and mostly too deep, and localised holes were up to 0.8 eV too deep; formation energies were 0.5 eV off for Schottky and Frenkel pairs, nearly all in halides, and a like calculation of neutral oxygen vacancies was 0.8 eV off. All those tests but the oxygen vacancies' had VASP's energies for the supercells, and not our DFT code's. The cells weren't relaxed again in our DFT code, which would usually change the energies only slightly. A capture's relaxation and emission peak are more sensitive to that."}, "notes": ["The remaining notes are on the crystal's structure and ground state.", "The gap in r²SCAN is typically 20 to 30% too narrow, by our tests."], "caution": "Some of these results are doubtful; see the notes after them.", "structure": {"cell": {"a": 5.613, "c": 21.063}, "sites": [["Ba", "3a", 0, 0, 0], ["Ba", "6c", 0, 0, 0.2088], ["P", "6c", 0, 0, 0.4075], ["O", "6c", 0, 0, 0.3345], ["O", "18h", 0.1501, 0.8499, 0.5674]], "relaxed_in": "r²SCAN", "starting_structure": "a measured one from the Crystallography Open Database"}, "values": {"host_band_gap_eV": 7.0, "stable_charges": [1, 0, -1], "transition_levels": [{"charges": "+1/0", "above_valence_band_eV": null, "below_conduction_band_eV": null}, {"charges": "0/-1", "above_valence_band_eV": 1.25, "below_conduction_band_eV": 5.75, "kind": "hole localised at the defect"}], "formation_energy_with_fermi_level_at_valence_band_top_eV": {"+1": null, "0": 1.18, "-1": 2.43}, "formation_energy_with_fermi_level_in_mid_gap_eV": -1.07, "growth_for_these_energies": {"favours_the_defect": "most", "chemical_potentials_from_elements_at_0_K_eV": {"Na": -2.9, "Ba": -6.66}, "in_equilibrium_with": ["O₂ gas at 1000 K and 1 bar", "solid Ba₂P₂O₇ from the Materials Project", "solid Na₄P₂O₇ from the Materials Project"]}, "unpaired_electrons": {"+1": null, "0": 1, "-1": 0}, "capture_of_a_carrier": {"charge_before": 0, "captures": "electron", "zero_phonon_line_eV": 5.75, "relaxation_energy_eV": 1.44, "mean_phonon_energy_meV": 71, "huang_rhys_factor": 20.4, "classical_barrier_to_nonradiative_capture_eV": 3.22, "emission_peak_if_radiative_eV": 4.31, "emission_width_at_300_K_eV": 0.8}}, "ground_state": {"method": "r²SCAN", "program": "our DFT code", "energy_above_hull_meV_per_atom": 0, "magnetic_order": "none"}, "notes_on_the_results": {"notes": ["Charges from +3 to −1 were calculated, in a supercell of 52 atoms whose images lie 9.6 Å apart. There, at one mean-value k-point, away from Γ, VASP relaxed 17 defect structures with PBEsol, and then, with r²SCAN, the best at each charge that the defect held. A relaxation stops, often at its first step in the second functional, once it is predicted to gain under 4 meV more in the first or 8 meV in the second, and that gain is counted. One that runs out of steps may have up to 50 meV left. The size correction (after Kumagai and Oba) uses a static permittivity of 9.8 to 15.7 by axis. Of two sites it is on the one that is lowest at a charge of −1, by 0.52 eV in PBEsol. Its other charges were started only there, and on another site its levels may differ.", "Aligned by the mean electrostatic potential, HSE06's valence-band top lies 0.82 eV below r²SCAN's, and its conduction-band bottom 0.28 eV above r²SCAN's, whose gap is 5.90 eV with the supercell's settings. Unless it is said below, a deep level stays put while those edges move, so its depth changes by that edge's shift.", "The formation energies and levels are from single points in our DFT code with r²SCAN, at the same k-point, on the structures that VASP relaxed: the perfect cell's and the defect's at charges of +3, +1 and −1, and also as the trapped hole distorts it. The elements' energies are our DFT code's too, as the chemical potentials are. The structures, the spins, the orbitals that decide which states count and the relaxation that follows a capture are VASP's. So are r²SCAN's own gap and band edges above, and the energy by which the perfect crystal traps a carrier, which therefore compares only roughly with the energies here.", "The level (+1/0) isn't settled, since if the localised hole comes out too deep, it comes out too near the valence band. At the level (0/−1) the hole is localised on a single O (one with 3 Ba, 1 Na and 1 P neighbours). Its energy is taken from the orbital that it empties, in the distorted cell with that orbital filled, since r²SCAN would spread it out, and moves with the valence-band top from r²SCAN to HSE06.", "At a charge of −1, it has 7 O at 2.24 to 3.05 Å, where Ba had 10 O at 2.65 to 2.92 Å (of which 3 O are now 3.28 to 3.52 Å away), and lies 0.6 Å off the site. At a charge of +1, it has 7 O at 2.48 to 2.97 Å and 1 P at 3.02 Å, where Ba had 10 O at 2.65 to 2.92 Å (of which 3 O are now 3.13 to 3.40 Å away), and lies 0.4 Å off the site, and 3 O atoms have moved 0.7 to 0.9 Å off their sites, and two O have formed a bond of 1.54 Å. At a charge of 0 the defect has the localised hole. 66% of its orbital is on one O, with 22% on another O nearby. The first O's bond to P, of 1.53 Å, lengthens by 0.05 Å, its bond to Na, of 2.24 Å, lengthens by 0.11 Å, and its 3 bonds to Ba, of 3.16 Å, lengthen by between 0.09 and 0.29 Å.", "At a charge of 0 the defect can capture an electron from the conduction-band bottom, which frees 5.75 eV. The atoms then move, by 4.6 amu^½ Å in mass-weighted distance, and give 1.44 eV to phonons, so the emission peaks at 4.31 eV. Of that relaxation, 0.58 eV is the correction for the cell's size, mostly for the ions' polarisation beyond it. The motion and its forces are only those within the cell. By the forces that set off that motion, the phonons' mean energy is 71 meV, and so the Huang–Rhys factor is 20. That makes the band 0.75 eV wide at half its height in the cold, and 0.80 eV at 300 K. The two states' parabolas cross 3.2 eV up, which is the classical barrier to capture without light. Any error in HSE06's gap passes into these energies. Stiff modes rule the phonons' mean energy, so the Huang–Rhys factor is a lower bound. The electron is taken from its band's edge, though by this method it first traps itself in this crystal, by 0.43 eV, which would lower the zero-phonon line by as much. In our tests in GaN, this method's emission peaks were 0.15 to 0.9 eV too low.", "By this method a hole also traps itself in the perfect crystal, by 0.87 eV, so no more than the rest of its depth binds it to the defect.", "O₂ is taken as no richer than at 1000 K and 1 bar, and all else is at 0 K. With the Fermi level less than 4.57 eV below the conduction-band bottom its energy is below zero, so it would form until it had pushed the Fermi level back.", "The charge 0 may not be stable, since its hole moves with a band edge that may lie far beyond HSE06's. This Na has no valence electron left to give once the defect's charge is −1, so at +1 the further holes are on the host's atoms. Only the nearest neighbours are listed, so longer bonds may be left out. HSE06 often makes so wide a gap too narrow, by a few tenths of an eV or, in the widest, by over 2 eV, so levels may lie further from one edge or both than is given, and one just inside the true gap may be missed. The edges' error also passes into the formation energies of charged states, and of those with a shallow or localised carrier.", "With two or more holes, this defect may have a lower structure than the search found, since two O atoms can then bond, and not every pair was tried. So the values that this is likeliest to change aren't given, and the others are for the structures that were found."]}, "run_times": {"this_property": ["Our DFT code, r²SCAN single point, 6 runs: from 9 s (13 atoms, 4×4×4 k-mesh) to 11 s (52 atoms, 1 k-point, charged cell) on 4 vCPUs, summing to 59 s.", "Our DFT code, HSE06 single point with band energies (13 atoms, 36 k-points, bands at 4 k-points): 43 s on 16 vCPUs (AMD EPYC).", "Our DFT code, r²SCAN single point with band energies, 2 runs (13 atoms, 108 k-points): 7 s (bands at 4 k-points) and 10 s (bands at 14 k-points) on 4 vCPUs.", "Our DFT code, r²SCAN DFPT Γ-point phonons, permittivity and Born charges with their ground state (13 atoms, 4×4×4 k-mesh, further k-points of its own for the field's response): 19 s on 16 vCPUs (AMD EPYC).", "pydefect, finite-size charge corrections, 30 runs: 2 to 3 s each on 4 vCPUs (AMD EPYC), summing to 76 s.", "Its runs, timed or not, include those on the perfect crystal, and any on an element, but not those behind its hull of competing phases."]}}